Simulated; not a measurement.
{"formula": "LaSb", "space_group": "Fm-3m", "property": "relaxed structure and ground state", "method": {"name": "revPBE+D3", "program": "dft", "in_general": "The crystal is relaxed with density functional theory in a plane-wave PAW code, using revPBE+D3, with spin. That is revPBE, a GGA functional, with the D3(BJ) correction for dispersion forces. DFT starts from a learned potential's guess (PET-MAD or PET-OMat) where that lies near the starting structure, and from the starting structure too where the guess goes far. A few collinear magnetic orders are tried wherever a moment survives, and the relaxation keeps the starting symmetry unless such an order lowers it. All this is at 0 K, for perfectly ordered crystals, without zero-point energy, spin–orbit coupling or a Hubbard U."}, "values": {"volume_Å3_per_atom": 33.38, "density_g_per_cm3": 6.48, "formation_energy_eV_per_atom": -1.242, "band_gap_eV": 0.0, "magnetic_order": "none"}, "structure": {"cell": {"a": 6.439}, "sites": [["La", "4a", 0, 0, 0], ["Sb", "4b", 0.5, 0.5, 0.5]], "relaxed_in": "revPBE+D3", "starting_structure": "a measured one from the Crystallography Open Database", "before_relaxation": {"space_group": "Fm-3m", "cell": {"a": 6.49}, "sites": [["La", "4a", 0, 0, 0], ["Sb", "4b", 0.5, 0.5, 0.5]]}}, "measured": ["Measured at an unlisted temperature: a = 6.490 Å (Abdusalyamova et al., Journal of the Less-Common Metals 166, 221, 1990; COD 1537613). The relaxed volume is 2.3% smaller."], "notes_on_the_results": {"notes": ["Relaxed LaSb: space group Fm-3m, 2 atoms in the primitive cell, 33.38 Å³ per atom, 6.48 g/cm³", "Neighbours: La has 6 Sb at 3.22 Å [octahedron]. Sb has 6 La at 3.22 Å [octahedron].", "Formation energy: −1.242 eV per atom, from double hcp La (space group P6_3/mmc) and rhombohedral Sb (space group R-3m).", "Magnetism: no moments. No lower state came from starting with parallel spins.", "Band gap (revPBE+D3): none, as the valence and conduction bands overlap, by at least 0.47 eV. The density of states at the Fermi level, averaged over about 0.1 eV, is 0.13 per eV per atom."]}, "run_times": {"this_calculation": ["revPBE+D3 single point, 4 runs (2 atoms): from 1 s (5×5×5 k-mesh, spin-polarised) to 2 s (9×9×9 k-mesh, spin-polarised, light settings) on 4 vCPUs (AMD EPYC), summing to 6 s.", "revPBE+D3 relaxation, 2 runs (2 atoms): 4 s (15×15×15 k-mesh, 2 steps) and 6 s (11×11×11 k-mesh, 6 steps) on 4 vCPUs (AMD EPYC).", "revPBE+D3 single point with band energies, 4 runs (2 atoms, 9×9×9 k-mesh): from 1 s (bands at 5 k-points) to 3 s (bands at 332 k-points) on 4 vCPUs (AMD EPYC), summing to 7 s.", "s-dftd3, D3 dispersion energies at several volumes (2 atoms): 1 s on 4 vCPUs (Intel Xeon).", "Together these used 96 vCPU-seconds."]}}